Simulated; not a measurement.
{"formula": "Fe3Si", "space_group": "Fm-3m", "property": "the elastic constants, and the bulk, shear and Young's moduli", "method": {"name": "small strains, starting from the crystal as relaxed in revTPSS", "program": "VASP 6.6.1", "run_in": "revTPSS", "as_run": ["VASP strained the relaxed crystal, in revTPSS."], "in_general": "The cell is strained slightly along each independent direction, its atoms are relaxed, and the elastic constants are read from the stresses, in the ground state's own method and magnetic order. The moduli are Hill's means for a dense polycrystal at 0 K. They say how a perfect crystal gives at first, and nothing of when it yields or breaks. Our DFT code, VASP or ABINIT gives the forces and stresses, and our own scripts fit the constants to them. Outside our DFT code they also relax the atoms, and they correct VASP's stress for its cutoff."}, "notes": ["VASP strained the relaxed crystal, in revTPSS."], "caution": "Some of these results are doubtful; see the notes after them.", "structure": {"cell": {"a": 5.53}, "sites": [["Fe", "4a", 0, 0, 0], ["Fe", "8c", 0.25, 0.25, 0.25], ["Si", "4b", 0.5, 0.5, 0.5]], "relaxed_in": "revTPSS", "starting_structure": "a measured one from the Crystallography Open Database"}, "values": {"bulk_modulus_in_GPa": 240, "shear_modulus_in_GPa": 117, "Young's_modulus_in_GPa": 303}, "notes_on_the_results": {"notes": ["Elastic constants in GPa (atoms relaxed under strains of about 2%): C₁₁ = 326, C₁₂ = 197, C₄₄ = 175.", "A polycrystal, by Hill's mean: bulk modulus 240 GPa, shear modulus 117 GPa, Young's modulus 303 GPa, Poisson's ratio 0.29.", "The constants are rough, as the moments change abruptly under strain."], "on_the_method": {"caveats": ["The constants are rough, as the moments change abruptly under strain."]}}, "run_times": {"this_calculation": ["The learned potential PET-OMat, finite-difference Hessian to precondition DFT's relaxation, 3 runs (4 atoms): 1 to 10 s each on 4 vCPUs (AMD EPYC), summing to 21 s.", "VASP, revTPSS relaxation in a fixed cell for the elastic constants, 2 runs (4 atoms, 19×19×19 k-mesh, spin-polarised, 3 steps): 31 min to 4.8 h each on 32 vCPUs (AMD EPYC).", "VASP, revTPSS relaxation in a fixed cell for the elastic constants (4 atoms, 19×19×19 k-mesh, spin-polarised, 1 step): 7.8 min on 16 vCPUs (AMD EPYC).", "Together these used 172 vCPU-hours."]}}